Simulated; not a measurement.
{"formula": "Nb5Te4", "space_group": "I4/m", "property": "dilute substitutional solute", "of": {"solute": "Mn"}, "method": {"name": "r²SCAN supercell, relaxed in a fixed cell and corrected for its strain", "program": "dft", "known_error": "In pure non-magnetic metals, plain r²SCAN missed 22 measured heats of solution by 0.13 eV on average and up to 0.5, 32 changes of volume by 0.6 Å³ and up to 3.8, with transition metals' the worst, and 18 bindings with a vacancy by 0.07 eV and up to 0.2, and all three heats at saturation were 0.3 to 0.7 eV too high; no compound was checked."}, "notes": ["One atom of Mn took the place of one of Nb or Te in a supercell of 54 atoms that repeats every 10.4 Å, and the atoms were relaxed in the fixed cell. Each of three unlike sites was calculated.", "An element's sites are numbered in the order in which the structure lists them.", "The values leave out spin–orbit coupling.", "The remaining notes are on the crystal's structure and ground state.", "A real form can lie above another if it is made at high pressure or temperature. DFT can also misrank two forms, as r²SCAN puts rutile above anatase, and hcp Co above bcc."], "values": {"replaces": "Nb", "site": ["Nb", "8h", 0.3131, 0.382, 0], "heat_of_solution_from_its_element_eV": 0.05, "chemical_potential_of_the_replaced_atom_for_that_heat_from_its_element_eV": 0.0, "heat_of_solution_at_saturation_eV": 0.42, "change_of_volume_Å3_per_solute_atom": -0.5, "solute_moment_μB": 3.9}, "structure": {"cell": {"a": 10.377, "c": 3.709}, "sites": [["Nb", "2a", 0, 0, 0], ["Nb", "8h", 0.3131, 0.382, 0], ["Te", "8h", 0.0624, 0.2844, 0]], "relaxed_in": "r²SCAN", "starting_structure": "a measured one from the Crystallography Open Database"}, "ground_state": {"method": "r²SCAN", "program": "dft", "energy_above_hull_meV_per_atom": 17, "magnetic_order": "none"}, "notes_on_the_results": {"notes": ["Its heat of solution on Nb2 is 0.05 eV, counted from antiferromagnetic δ-Mn (space group Im-3m, lower in r²SCAN than its usual form). That is for the growth of the host that favours the solute most, with a chemical potential, counted from the element at 0 K, of 0.00 eV for Nb, in equilibrium with elemental Nb. The heat would be 0.54 eV on Nb1 and 1.14 eV on Te, in the growth that favours each. At saturation the heat on Nb2 is 0.42 eV, with chemical potentials, counted from the elements at 0 K, of −0.36 eV for Mn and 0.00 eV for Nb, in equilibrium with elemental Nb, solid Nb₉Te₈ (structure by analogy) and solid MnNb₄Te₄ (structure by analogy). That heat depends on how stable solid Nb₉Te₈ and solid MnNb₄Te₄ really are, for which only a predicted structure was used. The higher the heat at saturation, the less dissolves.", "With the Mn on Nb2, relaxing moves the nearest atoms: 5 Te by 0.03 Å inwards on average; 4 Nb by between 0.14 Å inwards and 0.14 Å outwards. The Mn ends 0.20 Å off the site, and as nearest neighbours has 5 Te at 2.77 to 2.94 Å and 4 Nb at 2.91 to 3.00 Å. By the cell's stress and the host's bulk modulus, each atom of Mn would shrink the crystal by 0.5 Å³, or 2% of a mean atom's volume. Relaxed again without the solute, the supercell stays 0.10 eV above the undistorted crystal, so the solute is set against the undistorted one, with only 0.05 eV taken off for that. The Mn has a moment of 3.94 μB. A real solute's may fluctuate or be screened, which this calculation can't show, and its size and heat depend on it. The cell has a net moment of 4.18 μB, along the solute's. The host's largest moments, up to 0.25 μB, are on 1 Nb at 3.2 Å from the solute's site.", "On Nb1 the Mn would change the volume by +0.7 Å³, has a moment of 2.98 μB, and has 9 Nb at 2.77 to 3.28 Å and 4 Te at 3.12 Å. On Te it would change the volume by −6.2 Å³, has a moment of 4.04 μB, and has 6 Nb at 2.79 to 3.15 Å.", "No site between the atoms was calculated. Each cell was relaxed again after the Mn had been pushed 0.3 Å off its place, so that no symmetry could hold it. That lowered the cell's energy by 0.06 eV for the lone Mn on Nb2 and 0.22 eV for the lone Mn on Nb1, and the results above are for those forms. A lower form may still have been missed. Zero-point motion and the entropy of vibrations are left out.", "The remaining notes are on the crystal's structure and ground state.", "The crystal lies 17 meV per atom above another structure of this formula, one from the Materials Project in space group I4/m too, with much the same sites but 8% larger in volume."]}, "run_times": {"this_property": ["Choice of a supercell: 3 s on 16 vCPUs (AMD EPYC).", "r²SCAN single point (9 atoms, 768 k-points): 9 s on 16 vCPUs (AMD EPYC).", "r²SCAN single point, 14 runs: from 11 s (9 atoms, 768 k-points) to 8.9 min (54 atoms, 128 k-points, spin-polarised) on 16 vCPUs (AMD EPYC), summing to 45 min.", "r²SCAN relaxation in a fixed cell, 14 runs (54 atoms, 3×3×3 k-mesh): from 32 s (7 steps) to 8.1 min (spin-polarised, 8 steps) on 16 vCPUs, summing to 53 min.", "Together these used 26 vCPU-hours.", "Its runs, timed or not, include those on the perfect crystal, but not any shared ones behind its elements' energies and its competing phases."]}}